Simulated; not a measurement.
{"formula": "CuZn2AsO6", "space_group": "C2/c", "property": "electric field gradients and quadrupole couplings", "method": {"name": "r²SCAN", "program": "dft", "known_error": "In our tests on 74 crystals, 83 quadrupole couplings of various elements lay typically 10% from the measured ones, and within 25% four times in five, though small ones can be far off."}, "notes": ["The gradients are for atoms at rest. Vzz is the tensor's principal value of largest size. A coupling is the size of eQVzz/h, for the isotope's tabulated quadrupole moment Q (Stone, IAEA, INDC(NDS)-0833, 2021). A site's number counts its element's sites in the structure's order.", "The remaining notes are on the crystal's structure and ground state.", "The gap of an oxide of Zn, Cd, In or tetravalent Sn in r²SCAN is often half the real one."], "values": {"sites": {"Cu": {"Vzz_1e21_V_per_m2": -22.3, "asymmetry": 0.09, "Vzz_axis": "at 83° to its shortest bond (to O)", "isotope": "63Cu", "quadrupole_coupling_size_MHz": 119, "highest_NQR_line_MHz": 59.5}, "Zn": {"Vzz_1e21_V_per_m2": -3.32, "asymmetry": 0.45, "isotope": "67Zn", "quadrupole_coupling_size_MHz": 9.78, "highest_NQR_line_MHz": 2.83}, "As": {"Vzz_1e21_V_per_m2": 6.13, "asymmetry": 0.07, "isotope": "75As", "quadrupole_coupling_size_MHz": 46.1, "highest_NQR_line_MHz": 23.1}, "O1": {"Vzz_1e21_V_per_m2": -13.5, "asymmetry": 0.46, "isotope": "17O", "quadrupole_coupling_size_MHz": 8.36, "highest_NQR_line_MHz": 2.41}, "O2": {"Vzz_1e21_V_per_m2": -10.5, "asymmetry": 0.35, "isotope": "17O", "quadrupole_coupling_size_MHz": 6.52, "highest_NQR_line_MHz": 1.91}, "O3": {"Vzz_1e21_V_per_m2": 11.4, "asymmetry": 0.77, "isotope": "17O", "quadrupole_coupling_size_MHz": 7.04, "highest_NQR_line_MHz": 1.94}}}, "structure": {"cell": {"a": 9.384, "b": 8.365, "c": 5.327, "beta": 92.25}, "sites": [["Cu", "4e", 0, 0.0856, 0.25], ["Zn", "8f", 0.1814, 0.4002, 0.2879], ["As", "4e", 0, 0.7456, 0.25], ["O", "8f", 0.0942, 0.2402, 0.0693], ["O", "8f", 0.1113, 0.0844, 0.6441], ["O", "8f", 0.1281, 0.3919, 0.6427]], "relaxed_in": "r²SCAN", "starting_structure": "a calculated one from the Alexandria database"}, "ground_state": {"method": "r²SCAN", "program": "dft", "energy_above_hull_meV_per_atom": 49, "magnetic_order": "none"}, "notes_on_the_results": {"notes": ["By Löwdin's projections, Cu's d orbitals hold 9.15 electrons, and dxy + dx²−y² − (dxz + dyz)/2 − dz² is −0.75, with z along the axis of Vzz. These counts move charge from anions to cations, so they compare only between sites with like neighbours, and to about 0.03 electron. A positive imbalance makes Vzz more positive, but uneven p orbitals, which aren't counted, often outweigh it."]}, "run_times": {"this_property": ["r²SCAN single point with electric field gradients (20 atoms, 180 k-points): 14 s on 16 vCPUs (AMD EPYC).", "r²SCAN single point (20 atoms, 180 k-points): 12 s on 16 vCPUs (AMD EPYC).", "Together these used 6.9 vCPU-minutes."]}}